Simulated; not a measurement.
{"formula": "Sr3Cu2RuO9", "space_group": "P-3m1", "property": "relaxed structure and formation energy", "method": {"name": "r²SCAN+U (U = 3 eV on Cu)", "program": "dft", "known_error": "On oxides, oxysalts and halides of mono- and divalent Cu in our tests, each left out of the fit of its elements' energies, it missed measured formation enthalpies by 0.02 eV per atom on average. Its competing phases and elements may have used any of our builds. Put on one zero, their energies agreed within 0.13 meV per atom in nine of ten, but about one magnetic run in fifty ended in another state."}, "notes": ["A learned potential took the relaxation's first steps, and DFT finished it. No distortion of lower symmetry was looked for, except any that an order of spins or orbitals brings, so the crystal may be unstable against one.", "The hull is built from a list of measured and predicted phases of these elements, in the same method. Most of those were relaxed by a learned potential and then loosely by DFT, which in a few left the potential's cell as it was.", "The energies of the metals with a U, and of O₂, F₂ and Cl₂, each have a shift that is fitted to measured formation enthalpies.", "The states at the Fermi level are averaged over about 0.1 eV.", "A label such as Sr1 counts that element's sites, in the structure's order.", "The formation energy is relative to fcc Sr (ferromagnetic in r²SCAN, unlike the real metal; the moments lower that metal by about 8 meV per Sr atom), Cu's fitted energy, hcp Ru and O₂'s fitted energy.", "Our list of phases has no other structure of this formula, so none was compared.", "The calculation leaves out spin–orbit coupling, which is strong on Ru, and can change or remove the moments, and with them the order and any gap.", "r²SCAN+U can choose the wrong magnetic order, or give one to a crystal that really has none."], "caution": "Some of these results are doubtful; see the notes after them.", "structure": {"cell": {"a": 5.475, "c": 6.767}, "sites": [["Sr", "1a", 0, 0, 0], ["Sr", "2d", "1/3", "2/3", 0.3201], ["Cu", "2d", "1/3", "2/3", 0.8413], ["Ru", "1b", 0, 0, 0.5], ["O", "3e", 0.5, 0, 0], ["O", "6i", 0.1644, 0.8356, 0.6617]], "relaxed_in": "r²SCAN+U (U = 3 eV on Cu)", "before_relaxation": {"source": "a calculated one from the Alexandria database", "space_group": "P-3m1", "cell": {"a": 5.545, "c": 6.871}, "sites": [["Sr", "1a", 0, 0, 0], ["Sr", "2d", "1/3", "2/3", 0.318], ["Cu", "2d", "1/3", "2/3", 0.8433], ["Ru", "1b", 0, 0, 0.5], ["O", "3e", 0.5, 0, 0], ["O", "6i", 0.1645, 0.8355, 0.6608]]}}, "values": {"formation_energy_eV_per_atom": -1.819, "energy_above_hull_meV_per_atom": 63, "band_gap_eV": 0.0, "states_at_fermi_level_per_eV_per_atom": 0.41, "unenhanced_sommerfeld_coefficient_mJ_per_K2_per_mol_of_atoms": 0.96, "density_g_per_cm3": 6.0, "volume_Å3_per_atom": 11.71, "magnetic_order": "antiferromagnetic", "kind_of_order_is_decided_in_this_method": false, "net_moment_μB_per_formula_unit": 0.0, "dimensions_of_bonding": 3, "is_polar": false, "nearest_neighbours_Å": {"Ru–O": 1.9, "Cu–O": 1.91, "Sr–O": 2.68}, "neighbours": {"Sr1": "12 O (6 at 2.74 and 6 at 2.77 Å) [SrO₁₂ cuboctahedron]", "Sr2": "12 O (3 at 2.68, 6 at 2.74 and 3 at 2.81 Å) [SrO₁₂ cuboctahedron]", "Cu": "6 O (3 at 1.91 and 3 at 2.01 Å) [CuO₆ octahedron]", "Ru": "6 O at 1.90 Å [RuO₆ octahedron]", "O1": "2 Cu at 1.91 Å (180° apart) and 4 Sr (2 at 2.68 and 2 at 2.74 Å)", "O2": "1 Ru at 1.90 Å, 1 Cu at 2.01 Å (Ru–O–Cu 178°) and 4 Sr (2 at 2.74, 1 at 2.77 and 1 at 2.81 Å)"}, "shortest_distances_of_other_pairs_Å": {"Sr–Cu": 3.24, "Sr–Ru": 3.38, "Cu–Cu": 3.82, "Sr–Sr": 3.83, "Cu–Ru": 3.92}, "lowest_mixture_of_other_formulas": [{"formula": "SrCu2O4", "space_group": "I4_1/a", "share_of_atoms": 0.467, "formation_energy_eV_per_atom": -1.443, "structure_is_by_analogy": true}, {"formula": "Sr7Ru4O19", "space_group": "C2/m", "share_of_atoms": 0.333, "formation_energy_eV_per_atom": -2.201, "structure_is_by_analogy": true}, {"formula": "Sr4Ru2O9", "space_group": "P321", "share_of_atoms": 0.167, "formation_energy_eV_per_atom": -2.408, "structure_is_from": "the Materials Project"}, {"formula": "SrO2", "space_group": "C2/c", "share_of_atoms": 0.033, "formation_energy_eV_per_atom": -2.196, "structure_is_from": "OQMD"}], "energy_above_that_mixture_meV_per_atom": 63}, "notes_on_the_results": {"notes": ["Through its 12 O, Sr1 shares faces with 6 Sr, 6 Cu and 2 Ru, and corners with 12 Sr. Through its 12 O, Sr2 shares faces with 6 Sr, 5 Cu and 3 Ru, and corners with 12 Sr. Through its 6 O, Cu shares faces with 8 Sr, and corners with 3 Cu (Cu–O–Cu 180°) and 3 Ru. Through its 6 O, Ru shares faces with 8 Sr, and corners with 6 Cu.", "The SrO₂ in the mixture lies 9 meV per atom below a measured form, which is in space group I4/mmm (COD 1010114).", "The magnetic order is undecided, since the lowest states are too close to rank with confidence.", "Occupations of the d shells' natural orbitals, out of 1 for each spin, with U = 3 eV on Cu: Cu, majority 1.00 × 3, 0.96 × 2 and minority 0.99 × 3, 0.60 × 2.", "The electrons with a U may settle in several states, and this is the lowest that a search found in this cell.", "The crystal comes out as a metal with its U, which suits insulators: a U favours moments, and an order of charges or orbitals that would open a gap can be missed."]}, "run_times": {"relaxation_and_ground_state": ["The learned potential PET-MAD, first guess at the structure, which DFT may not use (15 atoms): 23 s on 4 vCPUs (AMD EPYC).", "r²SCAN+U single point, 13 runs: from 9 s (15 atoms, 144 k-points, light settings) to 44 s (30 atoms, 36 k-points, spin-polarised, light settings) on 4 vCPUs (AMD EPYC), summing to 5.0 min.", "r²SCAN+U single point, 17 runs (spin-polarised): from 9 s (15 atoms, 135 k-points, light settings) to 26 s (15 atoms, 486 k-points) on 16 vCPUs (AMD EPYC), summing to 4.3 min.", "r²SCAN+U relaxation, 4 runs (spin-polarised): from 17 s (15 atoms, 288 k-points, 5 steps) to 24 s (30 atoms, 144 k-points, 6 steps) on 16 vCPUs (AMD EPYC), summing to 83 s.", "r²SCAN+U single point (30 atoms, 72 k-points, spin-polarised, light settings): 18 s on 16 vCPUs (AMD EPYC).", "r²SCAN+U search for the lowest filling of the orbitals (30 atoms, 9 k-points, spin-polarised, light settings): 35 s on 4 vCPUs (AMD EPYC).", "r²SCAN+U single point with band energies (30 atoms, 243 k-points, bands at 69 k-points, spin-polarised): 36 s on 16 vCPUs (AMD EPYC).", "Together these used 2.2 vCPU-hours."]}}